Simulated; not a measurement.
{"formula": "La2Pd3AuAl4", "space_group": "P-4m2", "property": "plasma frequency and Fermi velocity", "method": {"name": "r²SCAN", "program": "The DFT code and BoltzTraP2 26.3.1", "known_error": "In our tests on 28 metals, its plasma frequencies missed the measured ones by 13% in the median and were mostly too high, most of all in the magnets Fe and FeSn, at 1.7 and 2.6 times the measured."}, "notes": ["BoltzTraP2 interpolated the bands from 660 irreducible k-points. The sums over the Fermi surface are at 300 K, without spin–orbit coupling. The plasma frequency is Drude's, unscreened. All electrons are taken to have one mean free path λ, which isn't calculated. Correlations that make electrons heavier are left out."], "structure": {"cell": {"a": 4.44, "c": 10.171}, "sites": [["La", "2g", 0, 0.5, 0.2492], ["Pd", "1a", 0, 0, 0], ["Pd", "2g", 0, 0.5, 0.6262], ["Au", "1b", 0.5, 0.5, 0], ["Al", "1c", 0.5, 0.5, 0.5], ["Al", "1d", 0, 0, 0.5], ["Al", "2g", 0, 0.5, 0.8728]], "relaxed_in": "r²SCAN", "starting_structure": "a calculated one from the Alexandria database"}, "values": {"plasma_frequency_eV": 4.34, "rms_fermi_velocity_1e5_m_per_s": 4.5, "resistivity_times_mean_free_path_1e-16_ohm_m2": 12.3, "lowest_plasma_frequency_eV": 3.11, "highest_plasma_frequency_eV": 4.84, "resistivity_times_mean_free_path_along_best_axis_1e-16_ohm_m2": 9.7, "resistivity_times_mean_free_path_along_worst_axis_1e-16_ohm_m2": 26.9}, "ground_state": {"method": "r²SCAN", "program": "dft", "energy_above_hull_meV_per_atom": 31, "magnetic_order": "none"}, "notes_on_the_results": {"notes": ["The plasma frequency is 4.84 eV in the ab plane and 3.11 along c, with a root mean square of 4.34. On their own k-mesh, these sums have 0.72 states per eV and atom at the Fermi level.", "The resistivity times λ is 9.70 × 10⁻¹⁶ Ω m² in the ab plane and 26.9 along c, with a harmonic mean of 12.3."]}, "run_times": {"this_property": ["r²SCAN single point with band energies (10 atoms, 256 k-points, bands at 50 k-points): 28 s on 4 vCPUs (AMD EPYC).", "r²SCAN single point with band energies, 6 runs (10 atoms, 256 k-points): from 13 s (bands at 115 k-points) to 26 s (bands at 660 k-points) on 16 vCPUs (AMD EPYC), summing to 1.9 min.", "BoltzTraP2, band interpolation and Boltzmann transport, 4 runs (10 atoms, 8 bands): from 5 s (115 irreducible k-points) to 9 s (660 irreducible k-points) on 4 vCPUs (AMD EPYC), summing to 25 s.", "Together these used 35 vCPU-minutes."]}}